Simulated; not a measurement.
{"formula": "CsNb(PO4)2", "space_group": "C2/m", "property": "effective masses", "method": {"name": "r²SCAN without spin–orbit coupling or phonons, as the bare bands' conductivity masses, averaged over each edge's carriers at 300 K", "program": "The DFT code and BoltzTraP2 26.3.1", "known_error": "We have no test on bands as narrow as its holes', whose masses depend strongly on the functional, and whose real carriers often hop as small polarons, while in our tests the electrons' masses of 12 semiconductors were 8% off HSE06's."}, "notes": ["A carrier's mass is the harmonic mean over directions.", "The distance to the next band is the least at one k-point, among the states within 0.1 eV of the edge.", "Coordinates of k are in the reciprocal axes of the conventional cell.", "The remaining notes are on the crystal's structure and ground state.", "In a wide-gap oxide of Ti, V, Nb, Ta, Mo or W, the gap in r²SCAN is typically 0 to 15% below the measured edge of absorption, by our tests."], "caution": "Some of these results are doubtful; see the notes after them.", "values": {"electron_mass_mₑ": 1.7, "electron_masses_by_direction_mₑ": {"along b": 0.74, "along a": 2.3, "normal to the ab plane": 37}, "electron_density_of_states_mass_mₑ": 2.5, "effective_density_of_conduction_states_at_300_K_per_cm3": 9.8e+19, "conduction_bottom_at": "Γ", "distance_to_the_next_conduction_band_eV": 0.13, "hole_mass_mₑ": 5.5, "hole_masses_by_direction_mₑ": {"along b": 2.3, "at 7° from [10−1]": 14, "at 8° from [101]": 21}, "hole_density_of_states_mass_mₑ": 8.3, "effective_density_of_valence_states_at_300_K_per_cm3": 6e+20, "valence_top_at": "near k = (0.83, 0, −0.33)", "distance_to_the_next_valence_band_eV": 0.06}, "structure": {"cell": {"a": 8.737, "b": 5.26, "c": 8.863, "beta": 93.48}, "sites": [["Cs", "2a", 0, 0, 0], ["Nb", "2c", 0, 0, 0.5], ["P", "4i", 0.3569, 0, 0.6924], ["O", "4i", 0.2114, 0, 0.5811], ["O", "4i", 0.322, 0, 0.8535], ["O", "8j", 0.0482, 0.264, 0.3517]], "relaxed_in": "r²SCAN", "starting_structure": "a measured one from the Crystallography Open Database"}, "ground_state": {"method": "r²SCAN", "program": "dft", "energy_above_hull_meV_per_atom": 0, "magnetic_order": "none"}, "notes_on_the_results": {"notes": ["HSE06 puts the valence top at zone-boundary point k = (1, 0, −0.5), so the holes' masses may differ from these."]}, "run_times": {"this_property": ["r²SCAN single point with band energies, 2 runs (12 atoms, 50 k-points): 5 s (bands at 1 k-point) and 11 s (bands at 78 k-points) on 4 vCPUs (AMD EPYC).", "r²SCAN single point with band energies, 4 runs (12 atoms, 50 k-points): from 7 s (bands at 296 k-points) to 16 s (bands at 320 k-points) on 16 vCPUs (AMD EPYC), summing to 41 s.", "BoltzTraP2, band interpolation and Boltzmann transport (12 atoms, 7 bands, 590 irreducible k-points): 7 s on 4 vCPUs (AMD EPYC).", "Together these used 12 vCPU-minutes."]}}